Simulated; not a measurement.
{"formula": "Zr2Mn3Al", "space_group": "P6_3/mmc", "property": "magnetic ground state among collinear orders", "method": {"name": "r²SCAN", "program": "dft", "known_error": "On metals of V to Ni other than oxides and halides in our tests, it told rightly whether a magnet has a net moment or is an antiferromagnet in 82 of 96, made strong magnets' net moments 14% too large on average, and gave moments to 13 of 22 that have no magnetic order. Its competing phases and elements may have used any of our builds. Put on one zero, their energies agreed within 0.13 meV per atom in nine of ten, but about one magnetic run in fifty ended in another state."}, "notes": ["The moments are spins alone, and a site's is that within a sphere whose radius is about 0.4 of its atom's shortest bond.", "Plain r²SCAN's moments in the antiferromagnetic metals that we tested were about right where the measured ones are large, but 1 to 2 μB too high where those are about 2 μB or less. Plain r²SCAN also gives moments, small or large, to many metals that have no magnetic order.", "r²SCAN's large moments on Mn made several metals' volumes over 5% too large in our tests."], "caution": "Some of these results are doubtful; see the notes after them.", "structure": {"cell": {"a": 5.249, "c": 8.503}, "sites": [["Zr", "4f", "1/3", "2/3", 0.0672], ["Mn", "6h", 0.8287, 0.6574, 0.25], ["Al", "2a", 0, 0, 0]], "relaxed_in": "r²SCAN", "starting_structure": "a calculated one from the Open Quantum Materials Database"}, "values": {"magnetic_order": "antiferromagnetic", "kind_of_order_is_decided_in_this_method": false, "net_moment_μB_per_formula_unit": 0.0, "site_moments_μB": {"Zr": [0.19, -0.19], "Mn": [3.38, -3.38, 3.25, -3.25]}, "list_of_orders": [{"order": "spins opposed in none of the Mn–Mn pairs at 2.60 Å, 2/3 at 2.73 Å, 1/3 at 4.52 Å and 1/3 at 5.21 Å", "energy_meV_per_magnetic_atom": -10.8}, {"order": "spins opposed in 1/3 of the Mn–Mn pairs at 2.60 Å, 1/3 at 2.73 Å, 1/3 at 4.52 Å and 1/3 at 5.21 Å", "energy_meV_per_magnetic_atom": -9.9}, {"order": "spins opposed in 2/3 of the Mn–Mn pairs at 2.60 Å, 2/3 at 2.73 Å, 1/3 at 4.52 Å and 2/3 at 5.21 Å", "energy_meV_per_magnetic_atom": -7.2}, {"order": "parallel spins on Mn with Zr opposed", "energy_meV_per_magnetic_atom": 0}, {"order": "the ground state's order (spins opposed in 2/3 of the Mn–Mn pairs at 2.60 Å, 2/3 at 2.73 Å, 1/3 at 4.52 Å and all at 5.21 Å)", "energy_meV_per_magnetic_atom": 3.4}]}, "ground_state": {"method": "r²SCAN", "program": "dft", "energy_above_hull_meV_per_atom": 17}, "notes_on_the_results": {"notes": ["By their coarse meshes of k-points, the list's energies can be several meV off.", "The magnetic order is undecided, since the lowest states are too close to rank with confidence. One of them has a net moment of 4.7 μB per formula unit, and the values are for another. Spins are opposed in 2/3 of the Mn–Mn pairs at 2.55 Å and in 2/3 at 2.70 Å. The spins form alternating (111) layers, 1.3 Å apart.", "This is the lowest state found from 14 collinear starts. The list's distances and energies, per Mn, are from rougher runs with fewer k-points, on the structure relaxed from parallel spins. With the two compared states relaxed and with the full k-points, this state lies 44 meV per Mn below the state whose large Mn spins are parallel. The order that is lowest in the list ends 19.6 meV per Mn above this one. The list leaves out further states, from +13.2 up.", "By our own fit to the orders' energies, the couplings compete. So a non-collinear order, which this search leaves out, may be lower.", "In its magnetic order, a distortion strains the crystal by up to 1.9% and shifts atoms by up to 0.03 Å, which is averaged out in the structure that is given."]}}